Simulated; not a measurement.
{"subject": "Segregation of Re to the coincidence interface of Cu(111) with β-Si3N4(0001)", "series": ["Guests at the coincidence interface of Cu(111) with β-Si3N4(0001), in which the guest changes", "Re at the interfaces of Cu (fcc), in which the other material or the faces that meet changes"], "method": "Plane-wave PAW r²SCAN, at a cutoff of 510 eV, with no spin–orbit coupling, zero-point energy or entropy. The periodic cell has 116 sites and one guest for every 0.50 nm² of the interface, 7.6 Å from its images. Its size is fixed, and its second interface, whose atoms are held, is 14.0 Å away across the Cu. The learned potential PET-MAD proposed forms at the interface from 20 starts. r²SCAN relaxed 6 of those forms, mostly the likeliest to be lowest. The perfect crystal, in a cell of 108 sites, was searched likewise. The starts had the guest both on sites and in holes, and an atom that it replaces goes to the perfect crystal. A guest beside a vacancy wasn't tried, and a large one may lie lower there. Nor was it tried on the sites of the Si3N4 or inside that, where it may lie lower. Relaxations ran to 0.015 eV/Å, looser than the program's default, on 6 k-points with a Gaussian smearing of 0.25 eV. Each energy is a single point on 42 k-points, at a smearing of 0.15 eV, with a search for lower electronic states, extrapolated to no smearing. In those the program solves a few k-points and interpolates to the rest, which isn't its default, and the search's trials take a coarser mesh. The other cells' meshes are about as dense. The other methods are such single points on r²SCAN's lowest structures, scaled to their own volume of Cu: PBEsol (480 eV, lengths × 0.9964) and RPBE (480 eV, lengths × 1.0269). Neighbours are an element's atoms up to 1.25 times as far as its nearest. A segregation energy is a form's energy less that of the guest's lowest form in the perfect crystal, so a negative one means that the interface binds it. Whether the guest would dissolve or precipitate isn't tested.", "known_errors": "In our tests on 6 cases at interfaces, twice the area moved the lowest segregation energy by 0.04 eV on average (8% of the mean size, and at most 0.11 eV), and the change in the work of separation by 0.07 eV on average (8% of the mean size, and at most 0.18 eV). Harder searches on other potentials found a form over 0.05 eV lower, in the bulk or at the interface, in none of 20 random cases, and on the faces in 4 of 20. None of those tests had a compound wire or SiO2. ", "lab_check": "Too few measurements could be compared to pass or fail our segregation energies at interfaces. Against the only one, a loosely measured enthalpy at Al's interface with Al₂O₃, r²SCAN bound the guest too weakly, by 57% of the measured size.", "clean_interface": {"method": "r²SCAN", "surface_cells_of_wire_and_partner": [9, 1], "angle_between_their_shortest_lattice_vectors_deg": 0.0, "wire_strain_percent": 0, "partner_principal_strains_percent": [-0.3, -0.3], "wire_thickness_A": 14.0, "partner_thickness_A": 11.8, "wire_atoms_in_a_full_layer": 9, "wire_atoms_added_at_the_interface": -3, "wires_outer_layers": [{"atoms": 6, "spacing_from_the_partners_first_layer_A": 1.36}], "pairs_across_the_interface": {"Cu-N": {"shortest_A": 2.0, "within_2.44_A": {"pairs_per_nm2": 12.0, "mean_A": 2.01}}, "Cu-Si": {"shortest_A": 2.43, "within_2.92_A": {"pairs_per_nm2": 12.0, "mean_A": 2.51}}}, "work_of_separation_J_m2": 2.74, "parted_face": "The faces keep the interface's own arrangement or number of atoms, so they aren't both perfect.", "work_of_adhesion_against_a_perfect_face_J_m2": 2.17, "work_of_parting_one_layer_within_the_wire_J_m2": 2.68, "found_by": "learned potentials' searches over translations and the number of the wire's atoms, with the lowest forms relaxed in r²SCAN. The orientation and termination were chosen, and the interface was kept sharp."}, "in_the_perfect_crystal": [{"form": "in place of Cu", "r²SCAN": {"site_without_the_guest": {"neighbours": "12 Cu at a mean 2.53 Å", "Voronoi_volume_A3": 11.4}, "guest_to_neighbours_A": {"Cu": [2.56, 2.56, 2.56, 2.56, 2.56, 2.56, 2.56, 2.56, 2.56, 2.56, 2.56, 2.56]}, "guest_Voronoi_volume_A3": 11.8, "largest_move_of_the_host_A": 0.03, "guest_Bader_charge_e": 0.0, "guest_Hirshfeld_moment_muB": 0.0}, "PBEsol": {"guest_Hirshfeld_moment_muB": 0.0}, "RPBE": {"guest_Hirshfeld_moment_muB": 0.0}}], "at_the_interface": [{"form": "in place of Cu, 0.7 Å from the plane", "such_places_per_nm2": 6.02, "r²SCAN": {"site_without_the_guest": {"neighbours": "1 N at a mean 2.00 Å, 7 Cu at a mean 2.52 Å and 2 Si at a mean 2.69 Å", "Voronoi_volume_A3": 12.2}, "guest_to_neighbours_A": {"N": [1.99], "Cu": [2.47, 2.51, 2.54, 2.56, 2.57, 2.57, 2.6], "Si": [2.51, 2.85]}, "guest_Voronoi_volume_A3": 12.5, "largest_move_of_the_host_A": 0.13, "guest_Bader_charge_e": 0.25, "guest_Hirshfeld_moment_muB": 0.79, "segregation_energy_eV": -0.49}, "PBEsol": {"guest_Hirshfeld_moment_muB": 0.0}, "RPBE": {"guest_Hirshfeld_moment_muB": 0.43}}, {"form": "in place of Cu, 2.7 Å from the plane", "such_places_per_nm2": 6.02, "r²SCAN": {"site_without_the_guest": {"neighbours": "11 Cu at a mean 2.53 Å", "Voronoi_volume_A3": 12.3}, "guest_to_neighbours_A": {"Cu": [2.43, 2.51, 2.52, 2.55, 2.56, 2.59, 2.59, 2.6, 2.6, 2.61, 2.63]}, "guest_Voronoi_volume_A3": 12.7, "largest_move_of_the_host_A": 0.14, "guest_Bader_charge_e": 0.02, "guest_Hirshfeld_moment_muB": 0.47, "segregation_energy_eV": -0.08}}, {"form": "in place of Cu, 2.7 Å from the plane (the tightest site)", "such_places_per_nm2": 6.02, "r²SCAN": {"site_without_the_guest": {"neighbours": "12 Cu at a mean 2.53 Å", "Voronoi_volume_A3": 11.4}, "guest_to_neighbours_A": {"Cu": [2.52, 2.52, 2.53, 2.54, 2.54, 2.54, 2.54, 2.55, 2.56, 2.58, 2.59, 2.59]}, "guest_Voronoi_volume_A3": 11.7, "largest_move_of_the_host_A": 0.12, "guest_Bader_charge_e": -0.03, "guest_Hirshfeld_moment_muB": 0.23, "segregation_energy_eV": 0.01}}, {"form": "in place of Cu, 0.7 Å from the plane", "such_places_per_nm2": 6.02, "r²SCAN": {"site_without_the_guest": {"neighbours": "1 N at a mean 2.01 Å, 7 Cu at a mean 2.57 Å and 3 Si at a mean 2.94 Å", "Voronoi_volume_A3": 12.8}, "guest_to_neighbours_A": {"N": [2.08], "Cu": [2.44, 2.54, 2.56, 2.57, 2.63, 2.64, 2.73], "Si": [2.53]}, "guest_Voronoi_volume_A3": 13.1, "largest_move_of_the_host_A": 0.26, "guest_Bader_charge_e": 0.3, "guest_Hirshfeld_moment_muB": 1.25, "segregation_energy_eV": 0.22}}, {"form": "in place of Cu, 2.8 Å from the plane (the roomiest site)", "such_places_per_nm2": 6.02, "r²SCAN": {"site_without_the_guest": {"neighbours": "10 Cu at a mean 2.51 Å", "Voronoi_volume_A3": 13.0}, "guest_to_neighbours_A": {"Cu": [2.49, 2.51, 2.51, 2.53, 2.55, 2.56, 2.57, 2.6, 2.61, 2.61]}, "guest_Voronoi_volume_A3": 13.6, "largest_move_of_the_host_A": 0.16, "guest_Bader_charge_e": 0.04, "guest_Hirshfeld_moment_muB": 1.13, "segregation_energy_eV": 0.54}}], "lowest_form": {"segregation_energy_eV": {"r²SCAN": -0.49, "PBEsol": -0.41, "RPBE": -0.5}, "agreement": "The methods agree on the sign. In r²SCAN, PBEsol and RPBE the interface binds the guest. They span 0.09 eV, or 18% of the largest."}, "cohesion": {"method": "The cell is parted between its two materials by 13 Å of vacuum, with a dipole correction, and relaxed. The change in the work of separation is the guest's energy on the faces less that in its lowest form at the interface (Rice and Wang's measure), so a positive one strengthens it and a negative one embrittles it. This is ideal brittle parting, with no plasticity, and it matters only as far as the guest gathers there. r²SCAN relaxed 8 of the potential's forms on the faces. Some places that would also draw an added Cu atom out of the perfect crystal aren't counted for an added guest. The two materials stay joined at the cell's second interface.", "lab_check": "This sort missed its lab check, of the sign of a guest's effect on adhesion. With the guest in the lowest form that counted on either face, r²SCAN (in some cases r²SCAN+rVV10) had the right sign in 12 of 13 cases where it lowers a measured adhesion, and in 6 of 11 where it raises one (3 of 11 before we found values on oxides' faces unsound, and stopped counting them). With the guest kept on the wire's face those were 9 of 13 and 9 of 11. Most of the measurements are loose, and a bare face can be far more reactive than a real one.", "doubts": ["Some of these results are doubtful; see the notes after them."], "with_the_guest_on_the_face_of_the_wire": {"form": "in place of Cu, 1.9 Å beneath the outermost plane of the face of Cu", "r²SCAN": {"site_without_the_guest": {"neighbours": "12 Cu at a mean 2.51 Å", "Voronoi_volume_A3": 11.2}, "guest_to_neighbours_A": {"Cu": [2.48, 2.48, 2.5, 2.54, 2.54, 2.55, 2.56, 2.56, 2.57, 2.58, 2.59, 2.6]}, "guest_Voronoi_volume_A3": 11.6, "largest_move_of_the_host_A": 0.12, "guest_Bader_charge_e": 0.01, "guest_Hirshfeld_moment_muB": 0.0, "change_in_work_function_eV": -0.03, "segregation_energy_eV": 0.08}, "PBEsol": {"guest_Hirshfeld_moment_muB": 0.0}, "RPBE": {"guest_Hirshfeld_moment_muB": 0.0}, "change_in_work_of_separation_eV_per_guest": {"r²SCAN": 0.57, "PBEsol": 0.49, "RPBE": 0.57}}, "with_the_guest_on_the_face_of_the_other_material": {"form": "added, 0.6 Å beyond the outermost plane of the face of Si3N4", "r²SCAN": {"guest_to_neighbours_A": {"N": [1.71]}, "largest_move_of_the_host_A": 1.19, "guest_Bader_charge_e": 0.67, "guest_Hirshfeld_moment_muB": 1.0, "change_in_work_function_eV": -0.95}, "PBEsol": {"guest_Hirshfeld_moment_muB": 0.94}, "RPBE": {"guest_Hirshfeld_moment_muB": 1.01}}, "notes_on_the_results": {"doubts": ["Relaxed again without the guest, the host of the form on the Si3N4 ends in another form, 0.19 eV below the clean parted cell in r²SCAN. The guest's energies there count from that host. If it takes that form only once the guest has gone, they're too high by as much.", "The clean Cu parts more easily within itself, so this isn't where the joint would break, and its own atoms may also gain by staying on the other face.", "So its faces are metastable, and the value of a guest that disturbs them is unsure by up to about 0.7 eV.", "The bare Si3N4 is rough and soft. "]}}, "structure": {"about": "The lowest form at the interface, relaxed in r²SCAN, in Å, from the guest outwards. The interface is normal to z.", "cell": [[7.585, 0.0, 0.0], [-3.792, 6.569, 0.0], [0.0, 0.0, 25.863]], "atoms": "Re 0.00 0.00 0.00; N -0.09 1.31 1.50; Cu -1.24 0.76 -2.00; Cu 2.50 0.18 0.04; Si -1.09 -1.79 1.38; Cu 0.04 -1.51 -2.04; Cu -2.56 -0.03 0.03; Cu 1.31 0.76 -2.08; Cu 1.43 -2.14 0.05; Cu -1.14 2.34 0.04; Si 1.57 1.92 1.41; Si -0.95 0.76 2.93; N -1.11 -0.95 2.93; N 0.22 -2.94 1.46; Cu -2.45 -1.45 -2.03; Cu 2.59 -1.44 -1.97; Cu 0.05 2.96 -2.04; N 2.30 1.41 2.91; N 3.72 -0.59 1.43; N -2.52 1.44 2.82; Cu -1.21 -0.72 -4.08; Cu -3.74 0.77 -2.02; Cu -2.47 2.93 -2.02; Cu 0.04 1.47 -4.10; Cu 1.32 -0.73 -4.09; Si 3.47 -2.32 1.40; Cu -3.80 2.28 0.01; N -0.10 1.22 4.37; N 2.67 -2.73 2.91; Si -3.90 0.38 2.87; Si -1.11 -1.92 4.36; Si 1.49 1.91 4.36; Cu -2.48 1.47 -4.10; Cu 0.06 -2.93 -4.12; Si -2.71 3.16 2.88; Cu 2.58 1.46 -4.12; N 0.29 -2.93 4.35; Cu 2.57 -2.91 -4.08; Cu 3.83 -0.72 -4.06; N 3.68 -0.54 4.34; Si -0.92 0.75 5.82; N -1.09 -0.97 5.82; N 5.11 -2.92 1.26; Si 3.50 -2.26 4.35; Cu 0.05 0.00 -6.14; Cu -5.02 2.92 -2.07; N 2.30 1.42 5.81; N -2.50 1.43 5.80; Cu -2.48 -0.01 -6.14; Cu -1.23 -2.19 -6.14; Cu 1.32 -2.19 -6.14; Cu -1.21 2.20 -6.16; Cu 2.57 0.00 -6.14; Cu 1.31 2.20 -6.15; N 2.68 -2.71 5.81; Si -3.89 0.40 5.80; Si -2.69 3.15 5.80; Cu 5.10 -2.91 -4.07; N 5.09 -2.95 4.32; N -0.08 1.20 7.26; Cu -3.75 2.19 -6.18; Cu 3.84 -2.19 -6.14; Si -1.11 -1.92 7.27; Si 1.50 1.91 7.27; N 0.29 -2.93 7.26; N 3.68 -0.54 7.25; Cu 0.04 -1.47 -8.18; Cu -1.21 0.72 -8.20; Cu 1.31 0.73 -8.19; Si 3.51 -2.26 7.27; Cu 2.58 -1.48 -8.19; Cu -2.48 -1.49 -8.23; Cu 0.06 2.92 -8.24; Si -0.91 0.74 8.71; N -1.09 -0.97 8.72; Cu -3.75 0.71 -8.20; Cu -2.49 2.92 -8.21; N 2.30 1.42 8.72; N -2.49 1.43 8.73; N 5.09 -2.95 7.27; N 2.68 -2.71 8.72; Si -3.88 0.41 8.71; Si -2.69 3.15 8.71; Cu -5.03 2.92 -8.23; N -0.07 1.22 10.15; Cu 1.30 -0.75 -10.20; Cu 0.09 1.46 -10.25; Cu -1.23 -0.76 -10.26; Si -1.11 -1.91 10.20; Si 1.51 1.91 10.20; N 0.28 -2.93 10.15; Cu -2.49 1.44 -10.23; Cu 0.00 -2.91 -10.25; Cu 2.57 1.45 -10.26; N 3.69 -0.55 10.15; Cu 3.83 -0.80 -10.24; Cu 2.59 -2.94 -10.26; Si 3.51 -2.27 10.20; Si -0.87 0.73 11.59; N -1.09 -0.96 11.63; N 5.09 -2.94 10.23; N 2.32 1.42 11.63; N -2.49 1.44 11.59; Cu 5.10 -2.94 -10.54; Cu 0.08 0.01 -12.22; N 2.68 -2.72 11.63; Si -3.91 0.39 11.59; Si -2.69 3.19 11.59; Cu -1.12 2.11 -12.24; Cu 1.25 -2.19 -12.22; Cu 2.57 -0.08 -12.22; Cu -2.59 -0.08 -12.24; Cu -1.20 -2.12 -12.59; Cu 1.37 2.09 -12.59; Cu -3.76 2.28 -12.24; Cu 3.73 -2.24 -12.59"}, "run_times": ["relaxations with the learned potential PET-MAD, which propose the guest's sites, 3 runs (108 to 116 atoms): 167 to 251 s each on 16 vCPUs (AMD EPYC).", "r²SCAN relaxation, 15 runs (108 to 116 atoms): 95 to 3,344 s each on 8 vCPUs (AMD EPYC, AMD EPYC 9755, Intel Xeon).", "r²SCAN relaxation, in which at least one calculation stopped for want of memory, 2 runs: 543 to 1,676 s each on 8 vCPUs (AMD EPYC, Intel Xeon).", "r²SCAN relaxation, 2 runs (109 to 117 atoms): 370 to 911 s each on 16 vCPUs (Intel Xeon).", "r²SCAN single point, with a search for lower electronic states, in the DFT code, 3 runs (108 to 116 atoms): 29 to 62 s each on one H200.", "r²SCAN single point, with a search for lower electronic states, in the DFT code, 10 runs (108 to 117 atoms): 27 to 64 s each on one H100.", "PBEsol stresses of the perfect crystal, for its lattice, in the DFT code (1 atoms): 4 s on 16 vCPUs (AMD EPYC).", "PBEsol single point, with a search for lower electronic states, in the DFT code (108 atoms): 1,014 s on 16 vCPUs (Intel Xeon).", "PBEsol single point, with a search for lower electronic states, in the DFT code, 2 runs (108 to 116 atoms): 22 to 25 s each on one H200.", "RPBE stresses of the perfect crystal, for its lattice, in the DFT code (1 atoms): 5 s on 16 vCPUs (AMD EPYC).", "RPBE single point, with a search for lower electronic states, in the DFT code (108 atoms): 647 s on 16 vCPUs (Intel Xeon).", "RPBE single point, with a search for lower electronic states, in the DFT code, 6 runs (108 to 117 atoms): 28 to 46 s each on one H100.", "PBEsol single point, with a search for lower electronic states, in the DFT code, 6 runs (116 to 117 atoms): 27 to 37 s each on one H100.", "RPBE single point, with a search for lower electronic states, in the DFT code, 2 runs (116 atoms): 24 to 31 s each on one H200.", "r²SCAN relaxation, 8 runs (116 to 117 atoms): 19 to 34 s each on one H100."]}